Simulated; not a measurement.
{"material": "amorphous Si₄₅N₃₉C₁₆ at 2.666 g/cm³", "family": "covalent amorphous films", "design": {"base": "Si", "second": "C", "second_percent": 16, "third": "N", "third_percent": 39, "fourth": null, "fourth_percent": 0, "packing": 92}, "nominal_atomic_percent": {"C": 16.0, "N": 39.0, "Si": 45.0}, "method": "One cell of this glass, which learned potentials quenched from the melt and DFT then relaxed. One cell's values scatter about the glass's. Springs hindered gas molecules from forming while it was hot, and where there is Si they also hinder any O from bonding to C or H. The density is an input. So fast a quench leaves far more dangling bonds than a real film has, and the composition may really crystallise or unmix. VASP then calculated the cells in r²SCAN+rVV10 at one k-point, without spin. A cell counts as relaxed if no force is over 0.15 eV/Å. A learned potential proposes how the ions follow a strain or a field, and directions in which it slides are pinned. That can leave one cell's modulus a fifth too high. The moduli are Voigt's averages, an upper bound. Neighbours are counted within 0.4 Å of the sum of their covalent radii but not across four-membered rings, and their means are over the atoms other than hydrogen. The mean bond length averages each kind of bond's median, and leaves out bonds to hydrogen. The formation energy is from the elements' crystals and molecules, whose runs had their own cutoff and k-meshes, with no correction. The electrons' responses are plain r²SCAN's. The spectrum is of independent electrons on a finer mesh, with the empty bands raised by HSE06's shift. The index is at 633 nm, from ε∞ in a finite field, with that spectrum's dispersion. A defect's absorption can pull a cell's index below √ε∞.", "check_against_measurements": {"summary": "Against measurements on deposited films, at their measured densities, this method's mean error, and its root-mean-square error in a change, were: Young's modulus 15% high and 31% (9 cases, and 4 with no value); index 31% high and 76% (10 cases, and 7 with no value); dielectric constant κ 4% low and 23% (13 cases, and 1 with no value). Over amorphous materials of all sorts, they were 1% high and 2% for 50 bond lengths, and 1% high and 13% for 53 coordination numbers. The index did no better than predicting no change. No formation energy or thermal conductivity was compared.", "properties": {"Young's modulus": {"bar": "missed, with an error in a change of 31%, against a bar of 22% and 143% for predicting no change", "least_change_taken_as_resolved": "37%"}, "dielectric constant κ": {"bar": "missed, with an error in a change of 23%, against a bar of 15% and 40% for predicting no change", "least_change_taken_as_resolved": "27%"}, "mean bond length": {"bar": "missed, with an error in a change of 2.7% among films, against a bar of 2% and 22% for predicting no change", "least_change_taken_as_resolved": "4%"}, "mean coordination number": {"bar": "missed, with an error in a change of 13% (15% among films), against a bar of 10% and 69% for predicting no change", "least_change_taken_as_resolved": "17%"}}, "failed": {"refractive index": "an error in a change of 76%, against a bar of 3.5% and 18% for predicting no change"}}, "atoms_in_the_cell": {"C": 16, "N": 40, "Si": 46}, "density_g_per_cm3": 2.666, "youngs_modulus_gpa": 208.652, "mean_coordination": 3.549, "mean_bond_length_angstrom": 1.802, "formation_energy_ev_per_atom": -0.587, "pressure_gpa": -6.409, "static_dielectric_constant": 9.066, "refractive_index": 2.233, "bulk_modulus_gpa": 128.493, "shear_modulus_gpa": 84.862, "electronic_dielectric_constant": 4.674, "hse06_gap_between_levels_at_gamma_ev": 2.178, "failures": [], "structure_from_the_learned_potential": {"cubic_cell_side_angstrom": 10.839, "positions_angstrom": {"C": [[8.412, 10.188, 1.947], [0.849, 4.461, 4.036], [5.327, 6.659, 6.904], [9.578, 2.242, 3.287], [10.037, 1.12, 7.169], [0.546, 3.416, 9.217], [10.207, 7.169, 2.617], [7.461, 10.587, 5.781], [7.4, 2.704, 0.396], [6.348, 9.347, 0.35], [5.552, 1.314, 9.176], [4.868, 1.257, 1.58], [7.329, 7.639, 2.278], [1.784, 5.196, 6.969], [1.539, 10.584, 5.547], [1.842, 0.963, 8.224]], "N": [[3.104, 6.312, 4.78], [8.385, 7.359, 6.237], [6.223, 5.957, 4.515], [1.332, 2.556, 1.48], [4.952, 1.198, 4.713], [9.421, 8.997, 4.381], [6.028, 5.201, 1.423], [10.773, 6.861, 8.646], [4.685, 9.906, 6.428], [1.524, 2.713, 6.081], [2.772, 0.269, 2.945], [4.451, 3.935, 5.379], [6.504, 2.875, 3.263], [9.018, 8.372, 10.523], [8.272, 2.795, 8.441], [8.472, 0.209, 9.602], [0.357, 7.3, 5.824], [9.542, 9.175, 7.318], [0.205, 9.758, 9.409], [8.582, 5.731, 0.412], [4.971, 9.013, 8.723], [9.873, 3.917, 6.736], [6.455, 6.83, 9.873], [2.475, 0.199, 0.164], [4.099, 7.012, 10.779], [5.373, 4.596, 9.472], [7.254, 5.113, 7.234], [0.395, 0.101, 2.46], [1.34, 8.605, 3.472], [10.634, 4.392, 1.409], [2.939, 10.666, 8.176], [1.156, 7.836, 0.304], [8.223, 4.806, 2.771], [3.551, 3.139, 7.864], [1.824, 5.253, 10.309], [3.385, 2.617, 10.238], [2.227, 6.353, 2.051], [5.503, 9.919, 3.473], [7.548, 2.826, 5.534], [2.857, 8.144, 6.892]], "Si": [[8.13, 3.24, 3.695], [7.574, 4.4, 0.923], [8.094, 9.886, 0.045], [7.802, 7.273, 0.253], [9.589, 5.625, 1.86], [6.12, 5.729, 8.376], [6.561, 9.369, 2.172], [8.554, 9.117, 5.879], [1.5, 10.301, 3.766], [1.643, 10.637, 9.554], [4.549, 8.243, 7.228], [8.876, 8.518, 2.767], [4.776, 10.692, 8.238], [4.664, 5.685, 5.303], [0.556, 4.147, 5.853], [5.65, 2.738, 4.79], [7.461, 1.719, 9.612], [10.695, 8.126, 9.978], [4.665, 3.031, 9.131], [10.024, 2.747, 8.106], [8.157, 3.734, 6.978], [9.734, 10.502, 8.395], [2.436, 6.593, 0.335], [0.986, 5.291, 8.732], [2.95, 3.689, 6.424], [0.999, 1.118, 6.548], [6.802, 6.006, 2.867], [5.764, 10.545, 5.121], [0.239, 3.309, 2.706], [4.435, 0.473, 3.115], [0.923, 3.83, 0.228], [5.295, 5.746, 10.799], [1.019, 7.664, 2.039], [1.754, 0.877, 1.663], [10.024, 7.505, 7.151], [8.514, 1.161, 5.906], [10.783, 7.937, 4.288], [5.33, 8.266, 10.204], [9.616, 0.585, 2.606], [2.752, 9.839, 6.536], [4.036, 1.153, 0.032], [7.013, 6.407, 6.074], [2.109, 5.588, 3.556], [2.028, 6.816, 6.163], [2.255, 2.582, 8.899], [6.262, 2.24, 1.68]]}}, "structure_relaxed_by_dft": {"cubic_cell_side_angstrom": 10.839, "positions_angstrom": {"C": [[8.409, 10.256, 2.075], [0.84, 4.512, 3.997], [5.337, 6.648, 6.889], [9.526, 2.482, 3.098], [10.073, 1.03, 7.107], [0.528, 3.41, 9.164], [10.215, 7.236, 2.618], [7.402, 10.427, 5.894], [7.333, 2.779, 0.308], [6.504, 9.141, 0.385], [5.626, 1.315, 9.094], [4.927, 1.138, 1.543], [7.364, 7.675, 2.437], [1.789, 5.153, 6.936], [1.588, 10.539, 5.599], [1.844, 0.95, 8.252]], "N": [[3.114, 6.335, 4.787], [8.407, 7.245, 6.255], [6.196, 5.942, 4.507], [1.245, 2.606, 1.447], [5.033, 1.195, 4.69], [9.442, 8.971, 4.483], [5.998, 5.282, 1.401], [10.789, 6.817, 8.656], [4.643, 9.9, 6.458], [1.531, 2.687, 6.053], [2.765, 0.33, 2.973], [4.438, 3.932, 5.355], [6.455, 2.936, 3.147], [9.079, 8.415, 10.583], [8.276, 2.752, 8.343], [8.545, 0.243, 9.638], [0.388, 7.295, 5.849], [9.507, 9.089, 7.375], [0.226, 9.73, 9.383], [8.51, 5.845, 0.4], [4.979, 9.029, 8.741], [9.853, 3.867, 6.644], [6.433, 6.82, 9.787], [2.358, 0.238, 0.246], [4.094, 7.017, 10.745], [5.353, 4.575, 9.444], [7.22, 5.032, 7.219], [0.347, 0.23, 2.742], [1.369, 8.619, 3.483], [10.659, 4.571, 1.328], [2.947, 10.67, 8.257], [1.181, 7.837, 0.296], [8.191, 4.898, 2.728], [3.552, 3.106, 7.862], [1.848, 5.242, 10.267], [3.394, 2.607, 10.24], [2.255, 6.375, 2.04], [5.44, 9.866, 3.498], [7.438, 2.973, 5.38], [2.869, 8.102, 6.957]], "Si": [[8.092, 3.323, 3.644], [7.551, 4.467, 0.911], [8.22, 9.955, 0.14], [7.743, 7.425, 0.3], [9.553, 5.737, 1.807], [6.112, 5.695, 8.346], [6.587, 9.368, 2.251], [8.48, 8.993, 5.956], [1.529, 10.318, 3.827], [1.633, 10.631, 9.59], [4.575, 8.236, 7.247], [8.889, 8.573, 2.848], [4.814, 10.701, 8.249], [4.654, 5.681, 5.308], [0.545, 4.114, 5.793], [5.706, 2.765, 4.737], [7.489, 1.737, 9.549], [10.706, 8.113, 9.984], [4.689, 2.978, 9.118], [10.004, 2.697, 8.009], [8.117, 3.653, 6.86], [9.745, 10.471, 8.383], [2.443, 6.59, 0.32], [1.005, 5.268, 8.691], [2.97, 3.652, 6.409], [1.034, 1.087, 6.562], [6.788, 6.049, 2.871], [5.778, 10.513, 5.149], [0.138, 3.427, 2.628], [4.449, 0.458, 3.129], [0.876, 3.873, 0.18], [5.291, 5.744, 10.754], [1.038, 7.687, 2.044], [1.625, 0.938, 1.774], [10.043, 7.454, 7.165], [8.807, 0.723, 5.529], [10.81, 7.942, 4.315], [5.359, 8.229, 10.175], [9.53, 0.681, 3.121], [2.767, 9.8, 6.611], [3.896, 1.157, 0.133], [7.01, 6.328, 6.062], [2.143, 5.6, 3.547], [2.045, 6.795, 6.181], [2.248, 2.586, 8.898], [6.257, 2.237, 1.604]]}}, "run_times": ["melt and quenches on learned NEPs in LAMMPS, and an anneal on PET-MAD-S 1.6, 6 runs (98 to 102 atoms): 2,297 to 3,117 s each on 4 vCPUs (Intel Xeon).", "r²SCAN+rVV10 relaxation in VASP, 6 runs (98 to 102 atoms): 294 to 4,526 s each on 16 vCPUs (AMD EPYC, Intel Xeon).", "r²SCAN response to a field in VASP, 3 runs (98 to 102 atoms): 658 to 1,142 s each on 16 vCPUs (AMD EPYC, Intel Xeon).", "r²SCAN+rVV10 force constants in VASP, 3 runs (98 to 102 atoms): 510 to 1,043 s each on 16 vCPUs (AMD EPYC).", "r²SCAN+rVV10 elastic constants in VASP, 6 runs (98 to 102 atoms): 610 to 1,065 s each on 16 vCPUs (AMD EPYC, Intel Xeon).", "HSE06 levels in VASP, 4 runs (98 to 102 atoms): 62 to 161 s each on 16 vCPUs (AMD EPYC, Intel Xeon).", "r²SCAN optical spectrum in VASP, 4 runs (98 to 102 atoms): 379 to 655 s each on 16 vCPUs (AMD EPYC, Intel Xeon).", "r²SCAN response to a field in VASP, with no result: 53 s on 16 vCPUs (Intel Xeon)."]}